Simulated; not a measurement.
{"formula": "AgInF5", "space_group": "Immm", "property": "effective masses", "method": {"name": "r²SCAN without spin–orbit coupling or phonons, as the bare bands' conductivity masses, averaged over each edge's carriers at 300 K", "program": "The DFT code and BoltzTraP2 26.3.1", "known_error": "We have no test on magnets or on bands as narrow as its holes', whose masses depend strongly on the functional, and whose real carriers often hop as small polarons."}, "notes": ["A carrier's mass is the harmonic mean over directions.", "The distance to the next band is the least at one k-point, among the states within 0.1 eV of the edge.", "The masses are averaged over magnetic domains.", "Spin–orbit coupling on its heavy atoms can change the masses markedly.", "The moments are held in their order, which a real crystal may have lost at 300 K. Another order, even of nearly the same energy, can halve or double a heavy mass.", "Values are capped at 50 mₑ. A heavier mass is only rough, and the interpolation's noise can make it far too light.", "The remaining notes are on the crystal's structure and ground state.", "r²SCAN can choose the wrong magnetic order, or give one to a crystal that really has none."], "caution": "Some of these results are doubtful; see the notes after them.", "structure": {"cell": {"a": 4.082, "b": 6.689, "c": 8.209}, "sites": [["Ag", "2a", 0, 0, 0], ["In", "2c", 0.5, 0.5, 0], ["F", "2d", 0.5, 0, 0.5], ["F", "4h", 0, 0.307, 0.5], ["F", "4i", 0, 0, 0.2462]], "relaxed_in": "r²SCAN", "starting_structure": "a calculated one from the Alexandria database"}, "values": {"electron_mass_mₑ": 2.9, "electron_masses_by_direction_mₑ": {"along c": 1.6, "along b": 3.8, "along a": 7.3}, "electron_density_of_states_mass_mₑ": 3.4, "effective_density_of_conduction_states_at_300_K_per_cm3": 1.6e+20, "distance_to_the_next_conduction_band_of_its_spin_eV": 4.77, "hole_mass_mₑ": 3.5, "hole_masses_by_direction_mₑ": {"along a": 1.2, "along b": 39, "along c": "over 50"}, "hole_density_of_states_mass_mₑ": 13, "effective_density_of_valence_states_at_300_K_per_cm3": 1.1e+21, "distance_to_the_next_valence_band_of_its_spin_eV": 0.01}, "ground_state": {"method": "r²SCAN", "program": "dft", "energy_above_hull_meV_per_atom": 74, "magnetic_order": "antiferromagnetic"}, "notes_on_the_results": {"notes": ["Holes: 1.21 mₑ along a, 39.2 along b and over 110 along c, with a harmonic mean of 3.48. Their density-of-states mass, with all bands and valleys, is 12.7 mₑ. At the edge's own wavevector, the next band of its spin lies 0.74 eV lower. Among the states within 0.1 eV of the edge, that vertical distance falls to about 0.01 eV.", "The gap of these bands, 0.92 eV, is well under HSE06's, 2.67, so their edges may be other states than the real ones, or have other shapes.", "The magnetic cell is twice as large as the crystal's primitive cell. That folds the bands, so the next band can be the same one, brought from another wavevector.", "The remaining notes are on the crystal's structure and ground state.", "Without a U, the gap in r²SCAN of a compound with moments on an open d shell can be several times too narrow."]}, "run_times": {"this_property": ["r²SCAN single point with band energies, 5 runs (14 atoms, 180 k-points, spin-polarised): from 12 s (bands at 72 k-points) to 40 s (bands at 320 k-points) on 16 vCPUs (AMD EPYC), summing to 2.4 min.", "BoltzTraP2, band interpolation and Boltzmann transport (14 atoms, 6 bands, 602 irreducible k-points): 9 s on 4 vCPUs (AMD EPYC).", "Together these used 39 vCPU-minutes."]}}